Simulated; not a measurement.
{"formula": "CaZrSi2O7", "space_group": "C2", "property": "point defect", "of": {"defect": "N on O's site", "site": ["O", "2b", 0, 0.2338, 0.5]}, "method": {"name": "HSE06 supercell at one k-point, with the atoms held where r²SCAN left them after a search in PBEsol, and corrected for its size", "program": "VASP 6.6.1, with our DFT code for the band gap and the permittivities, and pydefect 0.10.1 for the correction", "known_error": "Only two deep acceptors' levels were checked, which were 0.06 and 0.13 eV deeper than measured."}, "notes": ["Each charge's spin was chosen at a k-point that splits degenerate levels, and in PBEsol unless another came close there, so a higher one may be the true one. Only the nearest neighbours are listed, so longer bonds may be left out.", "The remaining notes are on the crystal's structure and ground state.", "The gap in r²SCAN is typically 20 to 30% too narrow, by our tests."], "caution": "Some of these results are doubtful; see the notes after them.", "structure": {"cell": {"a": 6.855, "b": 8.675, "c": 4.69, "beta": 101.52}, "sites": [["Ca", "2a", 0, 0, 0], ["Zr", "2a", 0, 0.6084, 0], ["Si", "4c", 0.2132, 0.2858, 0.4186], ["O", "2b", 0, 0.2338, 0.5], ["O", "4c", 0.1247, 0.7929, 0.2802], ["O", "4c", 0.1909, 0.4469, 0.2366], ["O", "4c", 0.235, 0.6464, 0.7872]], "relaxed_in": "r²SCAN", "starting_structure": "a measured one from the Crystallography Open Database"}, "values": {"host_band_gap_eV": 6.59, "stable_charges": [1, 0, -1], "transition_levels": [{"charges": "+1/0", "above_valence_band_eV": 1.29, "below_conduction_band_eV": 5.3}, {"charges": "0/-1", "above_valence_band_eV": 2.47, "below_conduction_band_eV": 4.12}]}, "ground_state": {"method": "r²SCAN", "program": "our DFT code", "energy_above_hull_meV_per_atom": 9, "magnetic_order": "none"}, "notes_on_the_results": {"notes": ["Charges from +1 to −1 were calculated, in a supercell of 88 atoms whose images lie 10.5 Å apart. There, at one mean-value k-point, away from Γ, VASP relaxed twelve defect structures with PBEsol, and then, with r²SCAN, the best at each charge that the defect held. A relaxation stops, often at its first step in the second functional, once it is predicted to gain under 4 meV more in the first or 8 meV in the second, and that gain is counted. One that runs out of steps may have up to 50 meV left. The size correction (after Kumagai and Oba) uses a static permittivity of 8.8 to 15.3 by axis. Of three sites it is on the one that is lowest at a charge of −1, by 0.37 and 0.63 eV in PBEsol. Its other charges were started only there, and on another site its levels may differ. Of the four sites that O has, only three were calculated.", "VASP then ran HSE06 on three of the defect's structures and on the perfect cell, with the atoms held. Those are the states that were stable in r²SCAN or might become so, and the hybrid hasn't tested any other charge. The valence-band top is the perfect cell's highest level, moved by r²SCAN's step from its k-point to the true top, and the gap of 6.6 eV is HSE06's by our DFT code.", "As the Fermi level rises through the gap, the defect's charge goes from +1 to 0, then −1. (+1/0) lies 1.29 eV above the valence-band top and 5.30 eV below the conduction-band bottom. (0/−1) lies 2.47 eV above the valence-band top and 4.12 eV below the conduction-band bottom.", "Counting from the valence-band top, the study from r²SCAN's energies, in the same gap, has (+1/0) at 1.38 eV; (0/−1) at 2.51 eV.", "At a charge of −1, it has 2 Si at 1.67 Å, where O had 2 Si at 1.65 Å, and lies 0.3 Å off the site. At a charge of 0, with one unpaired electron and 77% of the atoms' spin on one N, it has 2 Si at 1.72 Å, where O had 2 Si at 1.65 Å. At a charge of +1, with two unpaired electrons and 73% of the atoms' spin on one N, it has 2 Si at 1.78 Å, where O had 2 Si at 1.65 Å, and lies 0.3 Å off the site.", "At a charge of +1, HSE06 leaves a force of 0.7 eV/Å, net of any in the perfect cell, on an atom, so that state might gain up to some tenths of an eV by relaxing.", "HSE06 often makes so wide a gap too narrow, by a few tenths of an eV or, in the widest, by over 2 eV, so levels may lie further from one edge or both than is given, and one just inside the true gap may be missed."]}, "run_times": {"this_property": ["Our DFT code, r²SCAN single point (11 atoms, 75 k-points): 9 s on 4 vCPUs (AMD EPYC).", "Our DFT code, HSE06 single point with band energies (11 atoms, 36 k-points, bands at 3 k-points): 34 s on 16 vCPUs (AMD EPYC).", "Our DFT code, r²SCAN single point with band energies (11 atoms, 144 k-points, bands at 4 k-points): 11 s on 4 vCPUs (AMD EPYC).", "Our DFT code, r²SCAN DFPT Γ-point phonons, permittivity and Born charges with their ground state (11 atoms, 75 k-points, further k-points of its own for the field's response): 24 s on 16 vCPUs (AMD EPYC).", "pydefect, finite-size charge corrections, 13 runs: 2 to 3 s each on 4 vCPUs (AMD EPYC), summing to 29 s.", "Its runs, timed or not, include those on the perfect crystal, and the semilocal search for the defect's structures."]}}